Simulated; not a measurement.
{"formula": "CsAcO2", "space_group": "P6_3/mmc", "property": "electric field gradients and quadrupole couplings", "method": {"name": "r²SCAN", "program": "dft", "known_error": "In our tests on 74 crystals, 83 quadrupole couplings of various elements lay typically 10% from the measured ones, and within 25% four times in five, though small ones can be far off."}, "notes": ["The gradients are for atoms at rest. Vzz is the tensor's principal value of largest size. A coupling is the size of eQVzz/h, for the isotope's tabulated quadrupole moment Q (Stone, IAEA, INDC(NDS)-0833, 2021).", "We haven't compared a gradient at Ac with measurement, so the known error doesn't cover it.", "The values leave out spin–orbit coupling.", "The remaining notes are on the crystal's structure and ground state.", "The gap in r²SCAN is typically 20 to 30% too narrow, by our tests.", "With spin–orbit coupling a gap in r²SCAN is usually too narrow, so it needn't be nearer the real one than the gap without."], "structure": {"cell": {"a": 3.9, "c": 13.864}, "sites": [["Cs", "2c", "1/3", "2/3", 0.25], ["Ac", "2a", 0, 0, 0], ["O", "4f", "1/3", "2/3", 0.5878]], "relaxed_in": "r²SCAN", "starting_structure": "a guess, made by putting other elements into another crystal's structure, and relaxing or resizing it with learned potentials"}, "values": {"sites": {"Cs": {"Vzz_1e21_V_per_m2": -16.6, "asymmetry": 0.0, "isotope": "133Cs", "quadrupole_coupling_size_MHz": 1.38, "highest_NQR_line_MHz": 0.296}, "Ac": {"Vzz_1e21_V_per_m2": 46.6, "asymmetry": 0.0}, "O": {"Vzz_1e21_V_per_m2": 0.96, "asymmetry": 0.0, "Vzz_axis": "along c", "isotope": "17O", "quadrupole_coupling_size_MHz": 0.592, "highest_NQR_line_MHz": 0.178}}}, "ground_state": {"method": "r²SCAN", "program": "dft", "energy_above_hull_meV_per_atom": 0, "magnetic_order": "none"}, "notes_on_the_results": {"notes": ["By Löwdin's projections, O's p orbital along the axis of Vzz holds 1.61 electrons, and the two across it 1.63 each on average. These counts move charge from anions to cations, so they compare only between sites with like neighbours, and to about 0.03 electron. In our tests an imbalance of under 0.2 electron followed the gradient poorly."]}, "run_times": {"this_property": ["r²SCAN single point with electric field gradients (8 atoms, 300 k-points): 12 s on 4 vCPUs (Intel Xeon).", "r²SCAN single point (8 atoms, 300 k-points): 16 s on 4 vCPUs (Intel Xeon).", "Together these used 1.9 vCPU-minutes."]}}